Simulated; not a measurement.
{"formula": "BaSrAuSb", "space_group": "F-43m", "property": "refractive index and optical absorption", "method": {"name": "r²SCAN+rVV10 by independent particles, moved to HSE06's gap, without excitons, local fields, phonons or spin–orbit coupling", "program": "dft", "known_error": "In our tests on 54 crystals with direct gaps over 1.2 eV, it missed the refractive index measured below the gap by 3% on average, while Abbe numbers were about a quarter too high, and absorption near the edge was often only half the measured."}, "notes": ["Coordinates of k are in the reciprocal axes of the conventional cell.", "The remaining notes are on the crystal's structure and ground state.", "Without spin–orbit coupling, a narrow gap in r²SCAN+rVV10 of a compound of Sb, Te, Hg or Tl can be too wide as well as too narrow."], "caution": "Some of these results are doubtful; see the notes after them.", "structure": {"cell": {"a": 8.028}, "sites": [["Ba", "4a", 0, 0, 0], ["Sr", "4b", 0.5, 0.5, 0.5], ["Au", "4c", 0.25, 0.25, 0.25], ["Sb", "4d", 0.75, 0.75, 0.75]], "relaxed_in": "r²SCAN+rVV10", "starting_structure": "a calculated one from the Alexandria database"}, "values": {"refractive_index_at_long_wavelengths": 4.05, "electronic_permittivity": 16.4, "refractive_index_at_589_nm": 3.01, "abbe_number": null, "onset_of_direct_absorption_at_1_per_μm_eV": 1.34, "onset_above_band_gap_eV": 0.44, "onset_of_direct_absorption_at_10_per_μm_eV": 1.35, "direct_absorption_at_589_nm_per_μm": 40, "efficiency_of_an_ideal_solar_cell_0.5_μm_thick_by_direct_absorption_percent": 19.6}, "ground_state": {"method": "r²SCAN+rVV10", "program": "dft", "energy_above_hull_meV_per_atom": 29, "magnetic_order": "none"}, "notes_on_the_results": {"notes": ["Every transition is moved up by 0.12 eV, which makes the least direct gap 1.34 eV, as in HSE06. The band gap in HSE06 is 0.91 eV, and without phonons nothing is absorbed between the two.", "The transition across r²SCAN+rVV10's least direct gap, at a point near k = (0.42, 0.03, 0), is allowed: its Kane energy 2|p|²/m is 5.93 eV, as a mean over polarisations.", "Up to 8 eV, the mean ε₂, smoothed, has peaks of 35 at 1.5 eV, 18 at 2.9 eV and 9.0 at 5.8 eV.", "Light of 589 nm lies above the direct gap, so the index there is the real part of a complex one, which we haven't tested and which can change fast with the wavelength. The index rises by 0.3983 from 656 to 486 nm, for an Abbe number of 5.1, which doesn't count, since the crystal absorbs at or near those wavelengths.", "Sunlight (AM1.5G) offers 52.1 mA/cm² above the band gap of 0.91 eV, of which a film 500 nm thick on a mirror, with no reflection at its front, absorbs 34.9 by direct transitions. With only the radiative loss of a perfect absorber with that gap, a film's efficiency would be 19.6%. With so indirect a gap a real film also absorbs with a phonon's help, as silicon does, and could be far more efficient.", "Spin–orbit coupling, which is left out, narrows the least direct gap by 0.29 eV, and may move the onsets by as much. A solar cell's efficiency could be far from this one.", "The onsets share the error of HSE06's gap. In our tests on 27 semiconductors to which it gave under 1 eV, HSE06 missed the measured gap by 0.2 eV on average."]}, "run_times": {"this_property": ["HSE06 single point with band energies (4 atoms, 5×5×5 k-mesh, bands at 4 k-points): 20 s on 16 vCPUs (AMD EPYC).", "r²SCAN+rVV10 single point with independent-particle optics, 2 runs (4 atoms, 6×6×6 k-mesh): 15 s (1 k-point for the optics, 18 empty bands) and 62 s (34 empty bands) on 4 vCPUs (AMD EPYC).", "Together these used 10 vCPU-minutes."]}}